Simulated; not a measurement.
{"material": "amorphous SiO₂/largely crystalline HfO₂ with an oxide layer of 50% Ag and 50% Sr, at 10.9×10¹⁴ cations/cm²", "family": "thinner and thicker dipole layers between amorphous silica and largely crystalline hafnia", "design": {"dopant": "Ag", "codopant": "Sr", "share": 50, "cations": 12}, "added_cations_1e14_per_cm2": {"Ag": 5.44, "Sr": 5.44}, "method": "Learned potentials made this structure. NEP89 quenched the two films, and PET-MAD relaxed them, and then, with every mass set to 25 u, melted the middle of the stack at 5000 K, held it at 3200 K for 4.5 ps, cooled it to 1400 K in 9 ps and then to 100 K, and relaxed it. r²SCAN at 500 eV (PAW, Γ point, dipole correction) then relaxed it for up to 12 steps, towards 0.12 eV/Å. Atoms tagged 0 stayed where the potentials put them, and those tagged 2 moved as one body. The undoped stacks' and crystalline oxides' values were calculated beforehand in the DFT code, with the same PAW files. A threshold shift is the vacuum step of a blank, which is the same stack with a layer of HfO₂, less this stack's. The blank's layer has as many cations as this one. What HSE06 adds to the blank is taken from a blank with eight. No cell was tested for whether bonds still join the silica to the hafnia.", "check_against_measurements": "At this dose the method failed its check. With La, Al and Y, mean shifts from the blank were 0.37 V off, where predicting no shift gives 0.29, though the three came out in the measured order. From the stack with no layer, which wasn't the check's zero, they were 0.20 V off. The measured values were interpolated or scaled from other doses, and the other elements and quantities are unchecked at this one. No measured shift was compared for Ag. Measured with Sr alone, in other stacks: the most negative of five caps of unknown dose (Kirsch et al., Applied Physics Letters, 2008), whose shifts were 0.25 to 0.6 V in size (Sivasubramani et al., VLSI Symposium 2007).", "limits": "There is no silicon channel, gate metal or fixed charge, and the layer was put at the interface by hand. The potentials have no explicit long-range electrostatics. PET-MAD's energies favour large dipoles more than r²SCAN's do, so it probably exaggerates differences between layers. The slab's free faces can set its gap. The melt's height is fixed by an assumed volume for each oxide, which the added thickness mostly repeats.", "note": "This is one small glass. Its step scatters from glass to glass by 0.6 to 1.2 V, depending on the layer, so only the mean of many is a prediction. A state's shares are as the DFT code divides it among the atoms, and another division would give other shares.", "zero_of_the_shifts": "The blank only adds HfO₂ to HfO₂, which should shift nothing, yet its vacuum step lies 0.41 ± 0.05 V from that of the stack with no layer, for an unknown cause. So the zero of these shifts is unsure by about that much, and those from the blank were mostly more negative than the measured ones.", "threshold_shift_of_all_cells_V": {"mean": -1.502, "standard_error": 0.084, "cells": 121, "mean_from_the_stack_with_no_layer": -1.075}, "r2SCAN": {"vacuum_step_hafnia_less_silica_eV": 1.502, "slab_gap_eV": 1.69, "highest_filled_state_shares": {"Si": 0.01, "O": 0.71, "Hf": 0.02, "Sr": 0.0, "Ag": 0.26}, "lowest_empty_state_shares": {"Si": 0.08, "O": 0.49, "Hf": 0.0, "Sr": 0.04, "Ag": 0.4}, "threshold_shift_V": -3.752, "largest_force_left_eV_per_angstrom": 0.115, "dopants": {"Ag": {"effective_coordination_number": 2.4, "oxygen_bond_angstrom": 2.194, "share_of_its_oxygens_on_Si": 0.82, "share_of_its_oxygens_on_Hf": 0.27}, "Sr": {"effective_coordination_number": 5.45, "oxygen_bond_angstrom": 2.563, "share_of_its_oxygens_on_Si": 0.41, "share_of_its_oxygens_on_Hf": 0.69}}, "Si_O_Si_bridges": 40, "oxygens_on_one_Si": 16, "O_O_bonds": 0}, "structure_from_the_learned_potentials": {"cell_angstrom": [10.5, 10.5, 30.0], "elements": "Si O O O O Si Si O O O Si O Si O O Si Si O Si Si O O O O O O O Si O O Si O O O O O O O Si O Si Si O O Si O Si O O O O Si O O O O Si O O O Si O O Si O O Si O O Si Si Si O Hf Hf O O O O O O O O Hf O Hf O O O O O Hf O Hf O Hf O O O O O Hf Hf O O Hf Hf O O O O O Hf Hf O O O O Hf Hf O O O O Hf Hf O O O O Hf Hf O O Hf Hf O Hf Hf O O O Hf O O O Sr Sr O O O Sr Sr Sr Ag Ag Ag Sr Ag O O O Ag Ag O", "tags": "000001011011011100101010101100101100001101100101011011011110000110100100221222121111112221212121122121112212111222111122122112111222222112212211111111111111111111111", "positions_angstrom": [[2.89, 8.423, 5.905], [7.888, 6.806, 6.253], [8.286, 2.009, 7.232], [9.665, 8.575, 5.757], [4.387, 8.602, 5.33], [8.665, 1.413, 15.768], [6.776, 9.222, 8.787], [4.216, 3.238, 10.044], [9.136, 6.422, 12.975], [8.072, 8.752, 7.923], [10.13, 9.983, 17.566], [10.376, 5.395, 15.198], [1.938, 3.24, 6.972], [7.084, 0.032, 9.598], [8.049, 4.504, 14.351], [9.464, 5.069, 13.869], [1.843, 8.073, 8.446], [3.144, 2.26, 6.493], [9.736, 7.914, 13.067], [1.388, 6.0, 6.447], [6.425, 2.154, 10.658], [4.971, 0.527, 5.74], [0.376, 3.499, 18.674], [1.742, 9.541, 5.548], [6.353, 7.994, 9.728], [8.966, 5.626, 8.442], [10.458, 4.249, 12.836], [1.158, 3.357, 12.169], [0.643, 9.047, 7.905], [0.4, 2.81, 6.668], [10.344, 1.156, 10.356], [2.182, 4.626, 6.209], [6.746, 0.141, 12.316], [8.401, 0.791, 14.255], [7.006, 9.18, 5.495], [5.868, 2.868, 6.184], [1.496, 6.551, 7.978], [10.315, 5.756, 6.149], [1.388, 9.045, 11.305], [2.282, 9.197, 12.576], [8.16, 8.385, 6.328], [7.3, 0.834, 10.976], [7.345, 2.118, 16.381], [10.125, 0.452, 6.277], [8.85, 5.644, 6.818], [2.096, 4.314, 11.159], [0.329, 9.528, 6.367], [2.063, 8.279, 10.009], [4.987, 1.571, 8.244], [8.91, 5.651, 20.362], [1.847, 2.472, 13.278], [9.874, 1.693, 7.249], [0.392, 2.563, 10.919], [8.891, 1.035, 11.049], [2.157, 7.042, 5.47], [8.483, 8.927, 13.041], [7.543, 10.084, 13.653], [3.633, 5.579, 9.256], [0.236, 8.135, 14.276], [5.635, 9.435, 7.66], [4.702, 1.822, 6.651], [6.578, 3.609, 8.546], [3.113, 8.473, 7.522], [5.066, 8.685, 14.913], [0.819, 10.465, 10.741], [1.97, 3.516, 8.557], [2.946, 4.247, 9.754], [10.328, 1.296, 8.734], [8.047, 4.34, 6.354], [5.519, 2.594, 9.407], [7.188, 3.207, 7.076], [5.518, 9.542, 6.046], [3.523, 2.157, 22.843], [0.022, 0.687, 24.236], [7.025, 7.772, 17.39], [7.018, 2.157, 22.847], [5.267, 4.644, 24.612], [5.273, 7.086, 24.663], [5.22, 8.847, 21.026], [5.274, 9.894, 24.609], [8.404, 0.592, 20.309], [4.984, 5.796, 20.521], [8.871, 8.673, 21.092], [3.812, 0.357, 20.604], [0.232, 0.642, 18.533], [10.045, 7.274, 19.888], [0.019, 4.685, 22.655], [0.017, 7.408, 22.85], [0.027, 9.936, 22.651], [7.203, 3.712, 19.103], [1.775, 9.891, 24.606], [4.1, 5.869, 16.902], [3.52, 4.686, 22.657], [3.737, 4.133, 20.373], [0.02, 2.16, 22.849], [6.808, 5.572, 19.845], [1.094, 8.621, 20.696], [3.52, 7.406, 22.853], [8.768, 4.644, 24.611], [6.561, 9.535, 18.194], [7.025, 7.404, 22.844], [0.209, 7.196, 16.26], [7.014, 9.465, 20.206], [7.422, 7.468, 19.381], [1.774, 1.833, 24.659], [3.523, 0.687, 24.234], [1.714, 2.002, 18.735], [8.766, 7.089, 24.67], [5.81, 0.753, 20.171], [8.935, 0.058, 16.663], [8.925, 3.12, 21.1], [3.526, 9.931, 22.652], [7.021, 5.938, 24.239], [8.769, 3.274, 23.138], [1.078, 6.052, 20.373], [10.31, 6.49, 18.041], [0.008, 8.138, 11.598], [2.299, 6.605, 16.306], [7.019, 0.689, 24.238], [8.77, 8.524, 23.135], [5.41, 3.232, 21.088], [1.768, 4.641, 24.611], [8.774, 9.897, 24.603], [3.408, 5.028, 18.569], [0.038, 4.353, 20.488], [1.77, 8.522, 23.135], [8.599, 7.466, 16.288], [9.632, 9.044, 18.791], [2.393, 1.724, 16.919], [5.268, 1.838, 24.665], [5.269, 3.277, 23.137], [5.273, 8.522, 23.136], [1.764, 7.083, 24.665], [7.021, 9.934, 22.654], [0.016, 5.937, 24.241], [7.189, 2.266, 20.476], [1.867, 3.508, 21.001], [1.771, 3.275, 23.135], [3.517, 5.936, 24.242], [0.701, 9.196, 16.66], [8.768, 1.837, 24.664], [7.022, 4.682, 22.656], [10.414, 10.272, 20.522], [6.131, 5.925, 17.854], [5.244, 7.686, 16.238], [3.956, 9.773, 15.245], [5.688, 6.109, 8.506], [1.761, 0.06, 14.696], [4.949, 7.602, 13.682], [4.119, 4.48, 15.598], [3.644, 2.211, 19.464], [4.767, 0.602, 17.365], [3.227, 7.522, 19.995], [1.693, 3.599, 15.509], [2.598, 7.378, 14.094], [9.525, 7.072, 9.949], [6.482, 5.98, 14.057], [8.817, 4.199, 17.077], [5.559, 7.966, 11.7], [1.682, 0.825, 20.596], [3.499, 9.842, 19.06], [6.508, 9.485, 14.738], [5.842, 3.361, 15.681], [10.084, 4.241, 9.642], [9.95, 2.373, 15.78]]}, "structure_after_r2SCAN": {"cell_angstrom": [10.5, 10.5, 30.0], "elements": "Si O O O O Si Si O O O Si O Si O O Si Si O Si Si O O O O O O O Si O O Si O O O O O O O Si O Si Si O O Si O Si O O O O Si O O O O Si O O O Si O O Si O O Si O O Si Si Si O Hf Hf O O O O O O O O Hf O Hf O O O O O Hf O Hf O Hf O O O O O Hf Hf O O Hf Hf O O O O O Hf Hf O O O O Hf Hf O O O O Hf Hf O O O O Hf Hf O O Hf Hf O Hf Hf O O O Hf O O O Sr Sr O O O Sr Sr Sr Ag Ag Ag Sr Ag O O O Ag Ag O", "tags": "000001011011011100101010101100101100001101100101011011011110000110100100221222121111112221212121122121112212111222111122122112111222222112212211111111111111111111111", "positions_angstrom": [[2.89, 8.423, 5.905], [7.888, 6.806, 6.253], [8.286, 2.009, 7.232], [9.665, 8.575, 5.757], [4.387, 8.602, 5.33], [9.0, 1.528, 15.529], [6.776, 9.222, 8.787], [4.223, 3.268, 10.027], [9.249, 6.512, 12.85], [8.072, 8.752, 7.923], [10.518, 10.073, 17.309], [10.651, 5.498, 14.948], [1.938, 3.24, 6.972], [7.101, 0.034, 9.588], [8.24, 4.584, 14.274], [9.624, 5.158, 13.73], [1.843, 8.073, 8.446], [3.144, 2.26, 6.493], [9.834, 8.006, 12.978], [1.388, 6.0, 6.447], [6.436, 2.165, 10.636], [4.971, 0.527, 5.74], [0.707, 3.612, 18.366], [1.742, 9.541, 5.548], [6.391, 7.987, 9.716], [8.966, 5.626, 8.442], [10.474, 4.315, 12.599], [1.252, 3.462, 12.078], [0.643, 9.047, 7.905], [0.4, 2.81, 6.668], [10.407, 1.188, 10.349], [2.182, 4.626, 6.209], [6.799, 0.194, 12.293], [8.613, 0.928, 14.023], [7.006, 9.18, 5.495], [5.868, 2.868, 6.184], [1.496, 6.551, 7.978], [10.315, 5.756, 6.149], [1.493, 9.093, 11.268], [2.454, 9.282, 12.48], [8.16, 8.385, 6.328], [7.344, 0.866, 10.95], [7.685, 2.154, 16.229], [10.125, 0.452, 6.277], [8.85, 5.644, 6.818], [2.124, 4.458, 11.05], [0.329, 9.528, 6.367], [2.147, 8.299, 9.978], [4.987, 1.571, 8.244], [9.265, 5.793, 20.097], [2.029, 2.669, 13.183], [9.874, 1.693, 7.249], [0.522, 2.579, 10.861], [8.93, 1.111, 10.991], [2.157, 7.042, 5.47], [8.585, 9.016, 12.868], [7.723, 10.184, 13.571], [3.685, 5.565, 9.078], [0.37, 8.296, 14.122], [5.635, 9.435, 7.66], [4.702, 1.822, 6.651], [6.578, 3.609, 8.546], [3.113, 8.473, 7.522], [5.296, 8.836, 14.842], [0.886, 10.497, 10.702], [1.97, 3.516, 8.557], [2.979, 4.289, 9.678], [10.328, 1.296, 8.734], [8.047, 4.34, 6.354], [5.516, 2.601, 9.404], [7.188, 3.207, 7.076], [5.518, 9.542, 6.046], [3.882, 2.285, 22.528], [0.382, 0.814, 23.921], [7.342, 7.886, 17.152], [7.378, 2.284, 22.532], [5.627, 4.772, 24.298], [5.633, 7.213, 24.349], [5.564, 8.991, 20.712], [5.634, 10.021, 24.294], [8.773, 0.713, 20.005], [5.305, 5.926, 20.199], [9.23, 8.792, 20.783], [4.18, 0.472, 20.33], [0.612, 0.748, 18.248], [10.416, 7.403, 19.631], [0.379, 4.812, 22.341], [0.376, 7.536, 22.536], [0.387, 10.063, 22.337], [7.563, 3.836, 18.823], [2.135, 10.018, 24.292], [4.468, 5.945, 16.654], [3.879, 4.813, 22.342], [4.092, 4.243, 20.087], [0.38, 2.287, 22.535], [7.155, 5.679, 19.608], [1.455, 8.753, 20.387], [3.88, 7.533, 22.538], [9.128, 4.772, 24.296], [6.956, 9.678, 17.911], [7.384, 7.531, 22.529], [0.521, 7.284, 16.043], [7.374, 9.594, 19.921], [7.707, 7.581, 19.122], [2.134, 1.96, 24.344], [3.883, 0.814, 23.919], [2.065, 2.134, 18.51], [9.126, 7.216, 24.356], [6.174, 0.884, 19.854], [9.404, 0.139, 16.303], [9.293, 3.246, 20.783], [3.886, 10.058, 22.337], [7.38, 6.066, 23.925], [9.128, 3.402, 22.823], [1.455, 6.172, 20.06], [10.617, 6.566, 17.791], [0.118, 8.185, 11.508], [2.597, 6.6, 16.016], [7.379, 0.816, 23.923], [9.13, 8.652, 22.82], [5.783, 3.379, 20.771], [2.128, 4.768, 24.297], [9.134, 10.025, 24.288], [3.735, 5.07, 18.251], [0.394, 4.487, 20.187], [2.13, 8.649, 22.82], [8.904, 7.539, 16.038], [9.956, 9.147, 18.5], [2.724, 1.879, 16.673], [5.628, 1.965, 24.351], [5.629, 3.404, 22.823], [5.633, 8.65, 22.822], [2.124, 7.21, 24.35], [7.381, 10.062, 22.34], [0.375, 6.064, 23.926], [7.556, 2.38, 20.189], [2.208, 3.608, 20.666], [2.131, 3.402, 22.821], [3.877, 6.064, 23.928], [1.116, 9.244, 16.469], [9.128, 1.964, 24.35], [7.381, 4.809, 22.341], [10.773, 10.412, 20.249], [6.481, 6.003, 17.565], [5.437, 7.864, 16.171], [4.231, 9.98, 15.061], [5.799, 6.077, 8.56], [2.048, 0.321, 14.64], [5.176, 7.728, 13.642], [4.516, 4.607, 15.294], [4.017, 2.322, 19.187], [5.183, 0.796, 17.186], [3.586, 7.665, 19.687], [2.03, 3.839, 15.43], [2.784, 7.538, 13.964], [9.578, 7.079, 9.951], [6.637, 6.03, 13.993], [9.12, 4.314, 16.894], [5.738, 7.981, 11.691], [2.046, 0.944, 20.326], [3.847, 9.985, 18.777], [6.784, 9.573, 14.728], [6.183, 3.401, 15.506], [10.091, 4.269, 9.69], [10.249, 2.523, 15.474]]}, "run_times": ["melt and quench of 2 cells with the learned potential PET-MAD, 64 runs (165 atoms): 2,866 to 7,043 s each on 4 vCPUs (AMD EPYC, Intel Xeon).", "r²SCAN relaxation, 124 runs (165 atoms): 115 to 1,288 s each on 16 vCPUs (AMD EPYC, Intel Xeon).", "HSE06 single point, 4 runs (165 atoms): 513 to 999 s each on 16 vCPUs (AMD EPYC, Intel Xeon)."]}